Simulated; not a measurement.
{"formula": "Ba3NiAu", "space_group": "C2/m", "property": "orbital make-up of the electronic states", "method": {"name": "r²SCAN+rVV10, with Löwdin's projections of the states", "program": "our DFT code", "known_error": "In our tests on 61 crystals, our DFT code and VASP agreed within 0.05 eV on a centre and 1 point on a share nine times in ten, but another choice of orbitals often changes a share by 10 to 60% of itself, and typically moves a centre by 0.1 eV, or by 0.3 for an early metal's d and 0.7 for a metal's p."}, "notes": ["Our DFT code projects the states on free atoms' orbitals, made orthogonal by Löwdin's method, and our own script averages over energy, so counts and shares are approximate.", "A shell's centre is the mean energy of the middle 80% of its filled states, over all its element's atoms, and its marks are the means around their 10% and 90% points. Its count includes its share of the bonds, so a formally empty shell has one too.", "Energies are from the Fermi level, and states are counted down to −12 eV, or −17 for Ba 5p. A shell may have gaps between its marks, so its centre is a mean and needn't be a level. Weight in a distant band can pull a mark far out, and the centre too.", "Densities of states are of both spins, and are converged to about 5%, except beside narrow peaks and in dips. Those at the Fermi level are averaged over about 0.1 eV, so beside a steep edge they take in its tail.", "The rest of the states lies in shells that aren't named, such as most elements' outer s, or in no orbital, as between the atoms. Most metals' empty p shells aren't projected on, so their neighbours' counts and shares take in part of that weight.", "The empty d shell of Ba is projected on for the shares, and not for the counts.", "The d shell of Ba is wide enough to take in part of the neighbours' states, so its weight at the Fermi level can be too high.", "These states are calculated without spin–orbit coupling, which would split Au 5d and Ba 5p."], "caution": "The crystal's structure or ground state is in some doubt; see the notes after the results.", "structure": {"cell": {"a": 18.977, "b": 4.259, "c": 9.954, "beta": 102.11}, "sites": [["Ba", "4i", 0.0594, 0, 0.3579], ["Ba", "4i", 0.2197, 0, 0.7109], ["Ba", "4i", 0.3949, 0, 0.043], ["Ni", "4i", 0.2373, 0, 0.0253], ["Au", "4i", 0.4256, 0, 0.3821]], "relaxed_in": "r²SCAN+rVV10", "starting_structure": "a calculated one from the Alexandria database"}, "values": {"filled_shells": {"Ba 5p": {"electrons_per_atom": 6.0, "centre_eV": -14.28, "lower_mark_eV": -14.6, "upper_mark_eV": -14.0}, "Ni 3d": {"electrons_per_atom": 9.1, "centre_eV": -1.71, "lower_mark_eV": -2.6, "upper_mark_eV": -0.7}, "Au 5d": {"electrons_per_atom": 9.8, "centre_eV": -4.62, "lower_mark_eV": -5.0, "upper_mark_eV": -4.3}}, "states_at_the_fermi_level_per_eV_per_atom": 0.79, "mean_states_per_eV_per_atom_in_ranges_from_the_fermi_level": {"−1.5 to 0 eV": 0.95, "−0.3 to 0 eV": 0.81, "0 to 0.3 eV": 0.89, "0 to 1.5 eV": 1.13}, "shares_at_the_fermi_level_percent": {"Ba 5d": 62, "Ni 3d": 13, "Au 5d": 1, "the rest": 24}, "states_at_the_fermi_level_per_eV_per_atom_of_its_element": {"Ba 5d": 0.82, "Ni 3d": 0.52, "Au 5d": 0.036}}, "ground_state": {"method": "r²SCAN+rVV10", "program": "our DFT code", "energy_above_hull_meV_per_atom": 45, "magnetic_order": "antiferromagnetic"}, "notes_on_the_results": {"notes": ["Within 1.5 eV of the Fermi level the density of states, per eV and atom and averaged over about 0.1 eV, is highest (1.49) at the upper end of that range. Within 1.5 eV of the Fermi level it is lowest (0.68) at −0.50 eV.", "The remaining notes are on the crystal's structure and ground state.", "DFT often gives a metal weak moments that the real one lacks, so this one's may not be real."]}, "run_times": {"this_property": ["Our DFT code, r²SCAN+rVV10 single point with density of states, 8 runs (20 atoms, 1,024-point k-mesh for the density of states, spin-polarised): from 8.0 min (243 k-points) to 33 min (507 k-points) on 32 vCPUs, summing to 2.2 h.", "Our DFT code, r²SCAN+rVV10 single point with density of states, with its SCF unconverged, 2 runs (20 atoms, 507 k-points, 1,024-point k-mesh for the density of states, spin-polarised): 79 to 80 min each on 16 vCPUs.", "Together these used 112 vCPU-hours.", "Of these, the runs added for the analysis of the shells (methods run: r²SCAN+rVV10) used 54 vCPU-hours.", "Of these, the runs added for the analysis of the Fermi level (methods run: r²SCAN+rVV10) used 58 vCPU-hours.", "A calculation may also rest on runs that weren't added for it."]}}